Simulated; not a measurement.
{"formula": "Au3Ga", "space_group": "Cmcm", "property": "optical response and colour of a metal", "method": {"name": "r²SCAN", "program": "dft", "known_error": "In our tests on 21 metals, its reflectance near 633 nm missed the measured one by 4 percentage points in the median, but by 19 to 28 in copper, TiN and AuAl₂, and in an earlier test by 38 in VN."}, "notes": ["The spectrum is that of independent particles, without local fields or spin–orbit coupling. The free electrons' damping isn't calculated, but taken as 0.1 eV. The transitions between bands are smeared by 0.1 eV, and their lifetimes, which would smooth peaks and dips, are left out.", "A reflectance is a flat surface's at normal incidence, and the colour is that of its mirror reflection in daylight. They and ε are means over polarisations. The film is free-standing and has that mean ε, and the sunlight is AM1.5G. The sphere is far smaller than the wavelength, and a value for a range is a mean over photon energy.", "r²SCAN puts the filled d bands of Au too high, so any transitions from them begin too low, in a true metal by some tenths of an eV.", "The lowest plasmon is taken as the first energy at which ε₁ rises through zero with an ε₂ under 2, or under 5 if that zero is sharp."], "values": {"unscreened_plasma_energy_of_free_electrons_eV": 6.48, "least_unscreened_plasma_energy_over_polarisations_eV": 6.06, "polarisation_of_plasmon_and_onset": "along a", "lowest_plasmon_eV": null, "interband_onset_eV": null, "reflectance_percent": {"450 nm": 71, "550 nm": 73, "633 nm": 74, "650 nm": 74}, "permittivity_at_633_nm": {"ε1": -17, "ε2": 19}, "interband_ε2": {"0.5 eV": 76, "0.75 eV": 71, "1 eV": 58, "1.25 eV": 35, "1.5 eV": 28, "2 eV": 18, "3 eV": 7.0, "5 eV": 4.9}, "plasmonic_quality_−ε1/ε2_at_633_nm": 0.92, "colour_CIELAB": {"L*": 88, "a*": -1, "b*": 2, "C*": 2}, "sunlight_absorbed_by_an_opaque_piece_percent": 25, "daylight_through_a_10_nm_film_percent": 22, "width_of_hyperbolic_range_eV": 0.0, "absorption_of_a_small_sphere_in_water_um2_per_um3": {"400 to 700 nm": 16, "700 to 1350 nm": 2.8}, "mean_interband_ε2_from_800_to_2500_nm": 52}, "structure": {"cell": {"a": 3.287, "b": 11.663, "c": 7.282}, "sites": [["Au", "4c", 0, 0.0572, 0.25], ["Au", "8f", 0, 0.3791, 0.0553], ["Ga", "4c", 0, 0.7466, 0.25]], "relaxed_in": "r²SCAN", "starting_structure": "a calculated one from the Alexandria database"}, "ground_state": {"method": "r²SCAN", "program": "dft", "energy_above_hull_meV_per_atom": 23, "magnetic_order": "none"}, "notes_on_the_results": {"notes": ["The free electrons' plasma energy is 6.48 eV (6.8 along a, 6.1 along b and 6.6 along c). The plasmon is given for light polarised along a, where the crystal conducts best. That polarisation's ε₁ first rises through zero at 4.77 eV, but with an ε₂ of 4.6 that is too damped to count as a plasmon. With such a loss a zero counts only if its width is under a fifth of its energy, and this one's width is 4.17 eV. That polarisation has no plasmon up to 22 eV.", "For light polarised along a, the ε₂ of the transitions between bands is already over 1 at 0.3 eV, the lowest energy that is looked at, so no onset is given.", "At 633 nm, by axis, ε is −22 + 17i along a, −22 + 18i along b and −8.4 + 22i along c. Depending on the polarisation, it reflects 79% along a, 78% along b and 63% along c, a contrast of 16 points.", "The absorption of a small sphere of it in water has no strong, clear peak between 0.5 and 5 eV, but rises to 73 μm² per μm³ by 5 eV. The sphere's plasmon needs ε₁ near −3.5 and a small ε₂.", "From 4.77 eV to 5.59 eV, ε₁ is negative for one polarisation and positive for another, and that is the widest of several such stretches. But to count as hyperbolic it has to be larger in size than ε₂ in both, and no such range is 0.05 eV wide. Within that stretch it comes nearest at 5.23 eV, where ε is 0.67 + 5.1i along a, −0.57 + 4.5i along b and 0.49 + 5.7i along c."]}, "run_times": {"this_property": ["r²SCAN single point with independent-particle optics (8 atoms, 450 k-points, 225-point k-mesh for the optics, 114 bands, k·p interpolation between the k-points): 1.7 min on 4 vCPUs (AMD EPYC)."]}}